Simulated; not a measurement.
{"formula": "CsVO3", "space_group": "Pbcm", "property": "relaxed structure and ground state", "method": {"name": "r²SCAN0", "program": "dft", "in_general": "The crystal is relaxed with density functional theory in a plane-wave PAW code, using r²SCAN0, a hybrid of r²SCAN with a quarter of exact exchange, with spin. DFT starts from a learned potential's guess (PET-MAD or PET-OMat) where that lies near the starting structure, and from the starting structure too where the guess goes far. A few collinear magnetic orders are tried wherever a moment survives, and the relaxation keeps the starting symmetry unless such an order lowers it. All this is at 0 K, for perfectly ordered crystals, without zero-point energy, spin–orbit coupling, a Hubbard U or long-range dispersion forces. Here r²SCAN relaxes each crystal first and searches its magnetic orders. r²SCAN0 then relaxes it again on a coarser k-mesh, and its energy is corrected to the usual mesh by the change that r²SCAN shows between the two. In HSE06, where we tested it, that leaves an error of about 2 meV per atom in an insulator, and up to 20 in a metal. Where both functionals give a crystal no moments and a gap of over 0.15 eV, and r²SCAN shows that the coarser mesh displaces its structure, that is corrected in the same way."}, "structure": {"cell": {"a": 5.457, "b": 12.277, "c": 5.742}, "sites": [["Cs", "4d", 0.0869, 0.0978, 0.25], ["V", "4d", 0.4496, 0.8278, 0.25], ["O", "4c", 0.4604, 0.25, 0], ["O", "4d", 0.1557, 0.8477, 0.25], ["O", "4d", 0.4096, 0.4432, 0.25]], "relaxed_in": "r²SCAN0", "starting_structure": "a measured one from the Crystallography Open Database", "before_relaxation": {"space_group": "Pbcm", "cell": {"a": 5.393, "b": 12.249, "c": 5.786}, "sites": [["Cs", "4d", 0.0817, 0.099, 0.25], ["V", "4d", 0.4511, 0.8277, 0.25], ["O", "4c", 0.4545, 0.25, 0], ["O", "4d", 0.1512, 0.8459, 0.25], ["O", "4d", 0.4099, 0.4467, 0.25]]}}, "values": {"volume_Å3_per_atom": 19.23, "density_g_per_cm3": 4.0, "formation_energy_eV_per_atom": -2.55, "band_gap_eV": 5.93, "least_direct_gap_eV": 5.97, "magnetic_order": "none"}, "measured": ["Measured at an unlisted temperature: a = 5.393 Å, b = 12.249 Å and c = 5.786 Å (Hawthorne and Calvo, Journal of Solid State Chemistry 22, 157, 1977; COD 1527493). The relaxed volume is 0.7% larger. In the measured cell, the relaxed fractional coordinates put every atom within 0.05 Å of its measured place."], "notes_on_the_results": {"notes": ["Relaxed CsVO₃: space group Pbcm, 20 atoms in the primitive cell, 19.23 Å³ per atom, 4.00 g/cm³", "Neighbours: Cs has 10 O at 3.09 to 3.41 Å. V has 4 O (1 at 1.61, 1 at 1.62 and 2 at 1.79 Å) [VO₄ tetrahedron, uneven bonds]. O1 has 2 V at 1.79 Å (148° apart) and 2 Cs at 3.12 Å. O2 has 1 V at 1.62 Å and 4 Cs (1 at 3.09, 2 at 3.23 and 1 at 3.34 Å). O3 has 1 V at 1.61 Å and 4 Cs (1 at 3.31, 1 at 3.34 and 2 at 3.41 Å). The shortest V–V distance is 3.45 Å, Cs–V 3.79 Å and Cs–Cs 3.86 Å.", "Formation energy: −2.550 eV per atom, from bcc Cs (space group Im-3m), bcc V (space group Im-3m, ferromagnetic in the lowest state that our search found in r²SCAN0, unlike the real metal) and O₂ molecules.", "Magnetism: no moments.", "r²SCAN had relaxed the crystal to 19.42 Å³ per atom.", "Band gap (r²SCAN0): 5.93 eV, indirect, from a point near k = (0.5, 0, 0.33) to the zone-boundary point k = (0.5, 0, 0). The least direct gap is 5.97 eV, at the zone-boundary point k = (0.5, 0, 0). On this structure r²SCAN's gap is 3.65 eV, and its least direct gap is 3.67 eV. Here k is in the reciprocal axes of the conventional cell."]}, "run_times": {"this_calculation": ["r²SCAN single point, 4 runs (20 atoms): from 7 s (8 k-points) to 21 s (100 k-points) on 4 vCPUs (AMD EPYC), summing to 64 s.", "r²SCAN relaxation (20 atoms, 24 k-points, 8 steps): 7 s on 16 vCPUs (AMD EPYC).", "r²SCAN0 relaxation (20 atoms, 8 k-points, 6 steps): 61 s on 16 vCPUs (AMD EPYC).", "r²SCAN single point with band energies (20 atoms, 24 k-points, bands at 58 k-points): 34 s on 16 vCPUs (AMD EPYC).", "r²SCAN single point with band energies (20 atoms, 24 k-points, bands at 23 k-points): 17 s on 4 vCPUs (AMD EPYC).", "r²SCAN0 single point with band energies (20 atoms, 18 k-points, bands at 4 k-points): 16 s on 16 vCPUs (AMD EPYC).", "Together these used 37 vCPU-minutes."]}}